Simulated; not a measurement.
{"formula": "Sc3Se", "space_group": "Pnma", "property": "magnetic ordering temperature, exchange couplings and magnons", "method": {"name": "r²SCAN linear response, with a classical Monte Carlo", "program": "The DFT code and UppASD 6.0.2"}, "notes": ["The spins are turned slightly, with all the electrons free to relax, and the energy is mapped on E = −Σ J e·e over pairs of unit vectors, so a positive J favours parallel spins.", "The Curie–Weiss temperature is much rougher than an ordering temperature, and can have the wrong sign where couplings compete.", "A coupling's neighbours are the number of such pairs that an atom of its first site has, on average.", "An element's sites are numbered as they come in the structure."], "caution": "Some of these results are doubtful; see the notes after them.", "structure": {"cell": {"a": 6.578, "b": 8.743, "c": 6.086}, "sites": [["Sc", "4c", 0.0207, 0.25, 0.1684], ["Sc", "8d", 0.1925, 0.0477, 0.6304], ["Se", "4c", 0.3647, 0.25, 0.9196]], "relaxed_in": "r²SCAN", "starting_structure": "a calculated one from the Alexandria database"}, "values": {"neel_temperature_K": 144, "mean_field_temperature_K": 179, "curie_weiss_temperature_K": 50, "model_keeps_the_order": true, "magnon_bandwidth_meV": 315, "fastest_magnon_speed_km_per_s": 61, "slowest_magnon_speed_km_per_s": 46, "mean_spins_with_what_they_induce_μB": {"Sc2": 0.42}, "chief_couplings": [{"pair": "Sc2–Sc2", "distance_Å": 3.1, "neighbours": 1, "spins": "parallel", "J_meV": 9.5}, {"pair": "Sc2–Sc2", "distance_Å": 3.24, "neighbours": 2, "spins": "opposed", "J_meV": -1.7}, {"pair": "Sc2–Sc2", "distance_Å": 3.54, "neighbours": 1, "spins": "parallel", "J_meV": 7.9}, {"pair": "Sc2–Sc2", "distance_Å": 3.6, "neighbours": 2, "spins": "opposed", "J_meV": -3.1}, {"pair": "Sc2–Sc2", "distance_Å": 5.21, "neighbours": 1, "spins": "parallel", "J_meV": 3.9}, {"pair": "Sc2–Sc2", "distance_Å": 5.3, "neighbours": 2, "spins": "parallel", "J_meV": 1.5}, {"pair": "Sc2–Sc2", "distance_Å": 5.38, "neighbours": 2, "spins": "opposed", "J_meV": -1.4}, {"pair": "Sc2–Sc2", "distance_Å": 5.38, "neighbours": 2, "spins": "opposed", "J_meV": 0.3}]}, "ground_state": {"method": "r²SCAN", "program": "dft", "energy_above_hull_meV_per_atom": 24, "magnetic_order": "antiferromagnetic"}, "notes_on_the_results": {"notes": ["No d or f shell in it has a moment of over 0.25 μB, so the model takes the atoms with the largest moments for its spins. Such moments needn't act as rigid spins, so its temperatures may be far off.", "In this calculation it is a metal.", "All of one atom's couplings add up to: Sc2 +46.2 meV. In such a sum each counts as positive where it favours this order. The model fades them out between 12 and 24 Å, and each sum is of the faded ones, though the chief couplings are given whole. Couplings that aren't listed change these sums markedly. In the model, parallel spins lie 17 meV per spin above this order, with the structure held.", "In the model this order is stable against every small turn, so no spiral, canting or other order lies lower.", "Moments this small change their size as they turn, which the model leaves out, so the temperatures may be wrong by a factor of two or more.", "The magnons are from linear spin-wave theory without anisotropy. The higher magnons would be broadened by the electrons' spin flips. The model holds these small moments at a fixed size, so its magnons may be far off.", "The response is on a k-mesh of 256 points, with a smearing of 0.1 eV.", "A metal's distant couplings converge slowly. In our test on 142 metals of up to 16 atoms, by the force theorem, a k-mesh 1.5 times as fine, with the couplings faded out by 36 Å, changed the mean-field temperature by a median 1%. It changed those stiffnesses and magnon speeds that we would give as values by a median 3%, and one in ten by over 14%, and it reversed the order's stability against small turns in 9 of the metals.", "The remaining notes are on the crystal's structure and ground state.", "DFT often gives a metal weak moments that the real one lacks, so this one's may not be real."]}, "run_times": {"this_property": ["r²SCAN single point (16 atoms, 54 k-points, spin-polarised, light settings): 16 s on 16 vCPUs (Intel Xeon).", "r²SCAN single point with exchange couplings (16 atoms, 256 k-points, spin-polarised): 51 min on 16 vCPUs (Intel Xeon).", "UppASD, classical Heisenberg Monte Carlo temperature scan with the model's ground state and spin waves (8 spins and 5,276 couplings per cell, supercells of some thousands of spins): 6.5 min on 2 vCPUs (AMD EPYC).", "Together these used 14 vCPU-hours."]}}